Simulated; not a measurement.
{"formula": "(HPOCl3)(AsF6)", "space_group": "Pnma", "property": "Bader charges", "method": {"name": "r²SCAN+rVV10, with Bader's analysis of the density", "program": "our DFT code", "known_error": "In our tests on over 100 crystals, our DFT code's and VASP's mean charges of an element differed by 0.01 e in the median, and by about 0.3 e at most, in perchlorates, where our DFT code's match a calculation with all the electrons."}, "notes": ["A Bader charge is not an oxidation state: in a salt it's usually smaller, and in an alloy it also counts how the atoms share the space.", "Our own script averages the atoms' charges, and gives any maximum of the density on a bond between two like atoms of a non-metal or metalloid to those atoms.", "The remaining notes are on the crystal's structure and ground state.", "In a crystal of molecules, the gap in r²SCAN+rVV10 was typically 35 to 45% narrower than by G₀W₀ in our tests."], "structure": {"cell": {"a": 12.656, "b": 8.272, "c": 8.137}, "sites": [["H", "4c", 0.0967, 0.25, 0.0448], ["As", "4c", 0.4361, 0.25, 0.6892], ["P", "4c", 0.2233, 0.25, 0.2317], ["O", "4c", 0.1763, 0.25, 0.0595], ["Cl", "4c", 0.1142, 0.25, 0.4014], ["Cl", "8d", 0.1875, 0.5591, 0.7577], ["F", "4c", 0.0684, 0.25, 0.7517], ["F", "4c", 0.308, 0.25, 0.6169], ["F", "4c", 0.3957, 0.25, 0.8918], ["F", "4c", 0.4815, 0.25, 0.4804], ["F", "8d", 0.0619, 0.5408, 0.1837]], "relaxed_in": "r²SCAN+rVV10", "starting_structure": "a calculated one from the Materials Project"}, "values": {"mean_charges_e": {"H": 0.71, "As": 3.26, "P": 3.28, "O": -1.43, "Cl": -0.54, "F": -0.7}, "mean_basin_volumes_Å3": {"H": 1.1, "As": 5.0, "P": 4.7, "O": 17.1, "Cl": 29.7, "F": 15.1}}, "ground_state": {"method": "r²SCAN+rVV10", "program": "our DFT code", "energy_above_hull_meV_per_atom": 80, "magnetic_order": "none"}, "notes_on_the_results": {"notes": ["The basins leave out 3% of the cell, where the density is under 0.001 electrons per bohr³."]}, "run_times": {"this_property": ["Our DFT code, r²SCAN+rVV10 single point with Bader charges (52 atoms, 75 k-points): 71 s on 16 vCPUs (Intel Xeon)."]}}